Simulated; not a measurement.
{"formula": "CoRh2Ir", "space_group": "I4/mmm", "property": "Mössbauer parameters", "of": {"nucleus": "193Ir"}, "method": {"name": "r²SCAN", "program": "dft", "known_error": "These runs use the DFT code's usual PAW data, as the ground state did."}, "notes": ["The hyperfine field rests on the calculated magnetic order, leaves out its orbital and dipolar parts, which can be as large, and isn't given as a value. It has hardly been tested at this nucleus, and may be several times off.", "Spin–orbit coupling is left out, which can move the gradients at and beside Ir. In our tests it moved some heavy elements' by next to nothing, and Bi's in Bi₂Se₃ by over half.", "The gradients are those of the magnetic state, whose order, uneven filling of the orbitals or slight distortion can give a site a gradient or an asymmetry that the structure's symmetry forbids.", "The remaining notes are on the crystal's structure and ground state.", "r²SCAN puts the magnetic metals Cr, Fe and Co too low in energy beside many of their compounds, so one that has been made can seem unstable, most of all where that element is among its competing phases.", "r²SCAN can give a metal moments that are too large, or that the real one lacks, and can choose the wrong order."], "caution": "The crystal's structure or ground state is in some doubt; see the notes after the results.", "values": {"sites": {"Ir": {"isomer_shift_mm_per_s": 0.73, "quadrupole_splitting_mm_per_s": -0.51, "Vzz_1e21_V_per_m2": -3.24, "asymmetry": 0.27, "Vzz_axis": "at 28° to its shortest bond (to Rh)", "contact_hyperfine_field_T": null}}}, "structure": {"cell": {"a": 3.756, "c": 7.524}, "sites": [["Co", "2a", 0, 0, 0], ["Rh", "4d", 0, 0.5, 0.25], ["Ir", "2b", 0, 0, 0.5]], "relaxed_in": "r²SCAN", "starting_structure": "a calculated one from the Alexandria database"}, "ground_state": {"method": "r²SCAN", "program": "dft", "energy_above_hull_meV_per_atom": 41, "magnetic_order": "antiferromagnetic"}, "notes_on_the_results": {"notes": ["The parameters are for atoms at rest. Velocities are for the γ ray of 73 keV. The splitting has the sign of eQVzz, for the ground level's tabulated quadrupole moment Q of +751 mb (Stone, IAEA, INDC(NDS)-0833, 2021).", "At Ir the calculation gives a contact hyperfine field of zero.", "By Löwdin's projections in the DFT code, Ir's d orbitals hold 7.90 electrons, and dxy + dx²−y² − (dxz + dyz)/2 − dz² is +0.05, with z along the axis of Vzz. These counts move charge from anions to cations, so they compare only between sites with like neighbours, and to about 0.03 electron. A positive imbalance makes Vzz more positive, but uneven p orbitals, which aren't counted, often outweigh it.", "The isomer shift is against Ir metal, from the density at the nucleus by a straight line that is fitted to the measured shifts of 7 sites. So few sites make the known error itself unsure, and five of them are complex ions, which we calculated in salts of our own choice.", "The remaining notes are on the crystal's structure and ground state.", "In its magnetic order, a distortion strains the crystal by up to 0.3% and shifts atoms by up to 0.01 Å, which is averaged out in the structure that is given."]}, "run_times": {"this_property": ["r²SCAN single point with electric field gradients (8 atoms, 3,888 k-points, spin-polarised): 2.4 min on 16 vCPUs (Intel Xeon).", "r²SCAN single point with electric field gradients on a coarser k-mesh as a check (8 atoms, 1,944 k-points, spin-polarised): 2.6 min on 16 vCPUs (Intel Xeon).", "r²SCAN single point (8 atoms, 882 k-points, spin-polarised): 54 s on 16 vCPUs (AMD EPYC).", "Together these used 94 vCPU-minutes."]}}